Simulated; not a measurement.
{"formula": "LiBiF6", "space_group": "R-3", "property": "orbital make-up of the electronic states", "method": {"name": "r²SCAN, with Löwdin's projections of the states", "program": "our DFT code", "known_error": "In our tests on 61 crystals, our DFT code and VASP agreed within 0.05 eV on a centre and 1 point on a share nine times in ten, but another choice of orbitals often changes a share by 10 to 60% of itself, and typically moves a centre by 0.1 eV, or by 0.3 for an early metal's d and 0.7 for a metal's p."}, "notes": ["Our DFT code projects the states on free atoms' orbitals, made orthogonal by Löwdin's method, and our own script averages over energy, so counts and shares are approximate.", "A shell's centre is the mean energy of the middle 80% of its filled states, over all its element's atoms, and its marks are the means around their 10% and 90% points. Its count includes its share of the bonds, so a formally empty shell has one too.", "What a shell has below the lowest energy that is counted, as in the 2s bands of N, O and F, is left out, so its count can be short.", "Energies are from the valence-band top, and states are counted down to −12 eV, or −17 for Bi 6s. A shell may have gaps between its marks, so its centre is a mean and needn't be a level. Weight in a distant band can pull a mark far out, and the centre too.", "The shares of the highest filled and the lowest empty state are means over any states that are degenerate with them. Those within 0.3 eV can differ, since a flatter band nearby can outweigh that state.", "The rest of the states lies in shells that aren't named, such as most elements' outer s, or in no orbital, as between the atoms. Most metals' empty p shells aren't projected on, so their neighbours' counts and shares take in part of that weight.", "These states are calculated without spin–orbit coupling, which would split Bi 6p.", "The remaining notes are on the crystal's structure and ground state.", "The gap of a halide in r²SCAN is typically 25 to 35% too narrow, by our tests."], "values": {"filled_shells": {"Bi 6s": {"electrons_per_atom": 0.9, "centre_eV": -7.4, "lower_mark_eV": -7.4, "upper_mark_eV": -7.3}, "Bi 6p": {"electrons_per_atom": 0.8, "centre_eV": -2.95, "lower_mark_eV": -3.3, "upper_mark_eV": -1.6}, "F 2p": {"electrons_per_atom": 5.6, "centre_eV": -1.0, "lower_mark_eV": -3.1, "upper_mark_eV": -0.1}}, "shares_within_0.3_eV_of_the_valence_band_top_percent": {"F 2p": 99}, "shares_within_0.3_eV_of_the_conduction_band_bottom_percent": {"F 2p": 50, "Bi 6s": 36, "the rest": 14}, "shares_of_the_highest_filled_state_percent": {"F 2p": 100}, "shares_of_the_lowest_empty_state_percent": {"F 2p": 47, "Bi 6s": 34, "the rest": 19}}, "structure": {"cell": {"a": 5.113, "c": 14.006}, "sites": [["Li", "3a", 0, 0, 0], ["Bi", "3b", 0, 0, 0.5], ["F", "18f", 0.0001, 0.3627, 0.7505]], "relaxed_in": "r²SCAN", "starting_structure": "a calculated one from the Materials Project"}, "ground_state": {"method": "r²SCAN", "program": "our DFT code", "energy_above_hull_meV_per_atom": 0, "magnetic_order": "none"}, "run_times": {"this_property": ["Our DFT code, r²SCAN single point with density of states (8 atoms, 6×6×6 k-mesh, 13×13×13 k-mesh for the density of states): 7 s on 16 vCPUs (AMD EPYC)."]}}